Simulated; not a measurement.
{"formula": "Cs4Pa3O10", "space_group": "I4/mmm", "property": "relaxed structure and formation energy", "method": {"name": "r²SCAN", "program": "dft", "known_error": "On compounds of Pa to Cm in our tests, with or without rVV10, it missed over 50 measured formation enthalpies by 0.07 to 0.08 eV per atom and 147 volumes by 2.2% on average. Its competing phases and elements may have used any of our builds. Put on one zero, their energies agreed within 0.13 meV per atom in nine of ten, but about one magnetic run in fifty ended in another state."}, "notes": ["A learned potential took the relaxation's first steps, and DFT finished it. No distortion of lower symmetry was looked for, except any that an order of spins or orbitals brings, so the crystal may be unstable against one.", "The values with spin–orbit coupling rest on a further run, with no atom moved. All the others leave it out. With Pa to Cm we haven't tested the coupling's effect on the formation energy against measurement, and it can differ much between functionals and between programs.", "The hull is built from a list of measured and predicted phases of these elements, in the same method. Most of those were relaxed by a learned potential and then loosely by DFT, which in a few left the potential's cell as it was.", "In our tests the cohesive energies of Th to Cm missed by up to 1 eV per atom.", "The states at the Fermi level are averaged over about 0.1 eV.", "A label such as Cs1 counts that element's sites, in the structure's order.", "The formation energy is relative to bcc Cs, tetragonal Pa and O₂ molecules.", "Our list of phases has no other structure of this formula, so none was compared.", "Few compounds of Pa have been made, so a missing competing phase is likelier than usual.", "Protactinium has no stable isotope, so this crystal is radioactive."], "caution": "Some of these results are doubtful; see the notes after them.", "structure": {"cell": {"a": 4.44, "c": 32.779}, "sites": [["Cs", "4e", 0, 0, 0.2919], ["Cs", "4e", 0, 0, 0.4319], ["Pa", "2a", 0, 0, 0], ["Pa", "4e", 0, 0, 0.1354], ["O", "4c", 0, 0.5, 0], ["O", "4e", 0, 0, 0.0663], ["O", "4e", 0, 0, 0.1962], ["O", "8g", 0, 0.5, 0.1353]], "relaxed_in": "r²SCAN", "before_relaxation": {"source": "a calculated one from the Alexandria database", "space_group": "I4/mmm", "cell": {"a": 4.466, "c": 33.116}, "sites": [["Cs", "4e", 0, 0, 0.2926], ["Cs", "4e", 0, 0, 0.4322], ["Pa", "2a", 0, 0, 0], ["Pa", "4e", 0, 0, 0.1348], ["O", "4c", 0, 0.5, 0], ["O", "4e", 0, 0, 0.0661], ["O", "4e", 0, 0, 0.1955], ["O", "8g", 0, 0.5, 0.1345]]}}, "values": {"formation_energy_eV_per_atom": -3.025, "energy_above_hull_meV_per_atom": 24, "cohesive_energy_eV_per_atom": 5.98, "band_gap_eV": 0.0, "states_at_fermi_level_per_eV_per_atom": 0.39, "unenhanced_sommerfeld_coefficient_mJ_per_K2_per_mol_of_atoms": 0.91, "density_g_per_cm3": 7.12, "volume_Å3_per_atom": 19.01, "magnetic_order": "none", "formation_energy_with_spin_orbit_eV_per_atom": -3.062, "band_gap_with_spin_orbit_eV": 0.0, "states_at_fermi_level_with_spin_orbit_per_eV_per_atom": 0.25, "dimensions_of_bonding": 3, "is_polar": false, "nearest_neighbours_Å": {"Pa–O": 2.0, "Cs–O": 3.13}, "neighbours": {"Cs1": "9 O (1 at 3.13, 4 at 3.16 and 4 at 3.26 Å)", "Cs2": "12 O (4 at 3.13, 4 at 3.14 and 4 at 3.15 Å) [CsO₁₂ cuboctahedron]", "Pa1 and Pa2": "6 O at 2.00 to 2.26 Å [PaO₆ octahedron, uneven bonds]", "O1, O2 and O4": "2 Pa at 2.17 to 2.26 Å (180° apart) and 4 Cs at 3.13 to 3.26 Å", "O3": "1 Pa at 2.00 Å and 5 Cs (1 at 3.13 and 4 at 3.16 Å)"}, "shortest_distances_of_other_pairs_Å": {"Cs–Pa": 3.84}, "lowest_mixture_of_other_formulas": [{"formula": "CsPaO3", "space_group": "Fd-3m", "share_of_atoms": 0.882, "formation_energy_eV_per_atom": -3.303, "structure_is_from": "our own calculations"}, {"formula": "Cs2O2", "space_group": "Immm", "share_of_atoms": 0.118, "formation_energy_eV_per_atom": -1.144, "structure_is_from": "the Materials Project"}], "energy_above_that_mixture_meV_per_atom": 24}, "notes_on_the_results": {"notes": ["Through its 6 O, Pa1 shares corners with 6 Pa (Pa–O–Pa 180°). Through its 6 O, Pa2 shares corners with 5 Pa (Pa–O–Pa 180°). That count leaves out Cs.", "The relaxed crystal is itself among the listed phases, one from Alexandria.", "No moments survive from a start with parallel spins.", "By the formula's charges, its anions' p bands have holes, which r²SCAN tends to spread too far. A real crystal would probably trap those, on single anions or between two, and so have a gap."]}, "run_times": {"relaxation_and_ground_state": ["The learned potential PET-MAD, first guess at the structure, which DFT may not use (17 atoms): 20 s on 4 vCPUs (Intel Xeon).", "r²SCAN single point, 4 runs (17 atoms): from 7 s (81 k-points, light settings) to 49 s (256 k-points) on 4 vCPUs, summing to 96 s.", "r²SCAN relaxation (17 atoms, 144 k-points, 6 steps): 8 s on 16 vCPUs (AMD EPYC).", "r²SCAN single point with band energies (17 atoms, 243 k-points, bands at 91 k-points): 9 s on 16 vCPUs (AMD EPYC).", "r²SCAN single point with density of states (17 atoms, 81 k-points, 648-point k-mesh for the density of states): 27 s on 16 vCPUs (Intel Xeon).", "r²SCAN+SOC single point with density of states (17 atoms, 81 k-points, 648-point k-mesh for the density of states): 58 s on 16 vCPUs (Intel Xeon).", "Together these used 35 vCPU-minutes."]}}